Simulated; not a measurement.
{"formula": "C11H18Cl2N4OPdS", "space_group": "P-1", "property": "spin–orbit splittings at the band edges", "method": {"name": "r²SCAN with spin–orbit coupling", "program": "dft", "known_error": "In our tests on 11 semiconductors with no atom heavier than tellurium, r²SCAN's split-off energies were typically 5% under the measured ones (in Carrier and Wei, arXiv:cond-mat/0403409), while its gaps are usually too narrow, and its spin splittings have had only one test against measurement (Sakano et al., arXiv:1205.3005)."}, "notes": ["The bands, and so the gap, were made self-consistent with spin–orbit coupling, with no atom moved.", "The crystal has an inversion, which with time reversal keeps every level twofold, so no band's spins are split.", "Coordinates of k are in the reciprocal axes of the conventional cell.", "The remaining notes are on the crystal's structure and ground state.", "In a crystal of molecules, the gap in r²SCAN+rVV10 was typically 35 to 45% narrower than by G₀W₀ in our tests."], "values": {"r²SCAN_gap_without_the_coupling_eV": 3.44, "r²SCAN_gap_with_the_coupling_eV": 3.44, "valence_top_at": "near k = (0.42, 0, −0.33)", "conduction_bottom_at": "zone-boundary point k = (−0.5, 0.5, 0.5)", "valence_spin_splitting_meV": 0, "valence_spin_splitting_coefficient_α_eV_Å": 0, "conduction_spin_splitting_meV": 0, "conduction_spin_splitting_coefficient_α_eV_Å": 0}, "structure": {"cell": {"a": 7.64, "b": 8.18, "c": 13.529, "alpha": 92.49, "beta": 101.93, "gamma": 104.07}, "sites": [["N", "2i", 0.077, 0.0324, 0.3522], ["N", "2i", 0.2068, 0.2196, 0.479], ["N", "2i", 0.2229, 0.0145, 0.7508], ["N", "2i", 0.4258, 0.8814, 0.7326], ["H", "2i", 0.0174, 0.0136, 0.1935], ["H", "2i", 0.0491, 0.6397, 0.0681], ["H", "2i", 0.055, 0.1806, 0.7515], ["H", "2i", 0.0652, 0.6709, 0.9385], ["H", "2i", 0.1504, 0.8464, 0.0362], ["H", "2i", 0.1838, 0.3455, 0.6121], ["H", "2i", 0.1871, 0.8263, 0.4083], ["H", "2i", 0.2119, 0.4715, 0.5095], ["H", "2i", 0.2647, 0.4623, 0.1366], ["H", "2i", 0.3058, 0.5179, 0.0139], ["H", "2i", 0.3568, 0.0711, 0.5731], ["H", "2i", 0.3336, 0.9057, 0.2304], ["H", "2i", 0.3488, 0.2227, 0.2519], ["H", "2i", 0.4039, 0.4075, 0.5803], ["H", "2i", 0.4026, 0.2664, 0.7914], ["H", "2i", 0.431, 0.6298, 0.7134], ["H", "2i", 0.4555, 0.4157, 0.0937], ["H", "2i", 0.485, 0.2421, 0.3787], ["Pd", "2i", 0.0307, 0.6571, 0.6965], ["C", "2i", 0.0472, 0.7268, 0.0093], ["C", "2i", 0.0416, 0.0445, 0.7454], ["C", "2i", 0.0942, 0.1952, 0.3859], ["C", "2i", 0.1795, 0.9553, 0.4227], ["C", "2i", 0.2433, 0.8583, 0.7277], ["C", "2i", 0.2546, 0.3708, 0.5499], ["C", "2i", 0.2622, 0.0743, 0.5025], ["C", "2i", 0.3139, 0.4273, 0.0704], ["C", "2i", 0.3909, 0.1347, 0.7712], ["C", "2i", 0.4812, 0.9501, 0.24], ["C", "2i", 0.5117, 0.7531, 0.7014], ["O", "2i", 0.1743, 0.1096, 0.0978], ["S", "2i", 0.1725, 0.2233, 0.0129], ["Cl", "2i", 0.1892, 0.4936, 0.8057], ["Cl", "2i", 0.2437, 0.5683, 0.3315]], "relaxed_in": "r²SCAN+rVV10", "starting_structure": "a measured one from the Crystallography Open Database"}, "ground_state": {"method": "r²SCAN+rVV10", "program": "dft", "energy_above_hull_meV_per_atom": 250, "magnetic_order": "none"}, "notes_on_the_results": {"notes": ["Without the coupling, neither edge is a threefold level that lies clear of the other bands, so no split-off energy is given."]}, "run_times": {"this_property": ["r²SCAN single point, 2 runs (76 atoms): 8 s (18 k-points) and 26 s (64 k-points) on 16 vCPUs (AMD EPYC).", "r²SCAN single point with band energies, 2 runs (76 atoms, 18 k-points): 23 s (bands at 64 k-points) and 3.1 min (bands at 83 k-points) on 16 vCPUs.", "r²SCAN+SOC single point with band energies (76 atoms, 18 k-points, with a search for the band edges over many further k-points): 26 s on 16 vCPUs (AMD EPYC).", "Together these used 71 vCPU-minutes."]}}